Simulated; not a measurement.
{"formula": "CuMg2GaSe4", "space_group": "I-42m", "property": "point defect", "of": {"defect": "Ho on Cu's site"}, "method": {"name": "r²SCAN supercell at one k-point, searched from several starting structures in PBEsol, corrected for its size, and set against HSE06's band edges, with the 4f electrons of Ho held in the core, as many as Ho³⁺ has", "program": "VASP 6.6.1, with our DFT code for the band edges and the permittivity, and pydefect 0.10.1 for the correction", "known_error": "This sort of defect wasn't checked systematically, but donors' levels deeper than 0.1 eV were 0.4 eV from measured ones on average, and anion vacancies' 0.6 eV; any level at which the 4f shell of Ho gains or loses an electron is missing, and so is any charge that needs one; formation energies were 0.5 eV off for Schottky and Frenkel pairs, nearly all in halides, and a like calculation of neutral oxygen vacancies was 0.8 eV off."}, "notes": ["Charges from +2 to −2 were calculated, in a supercell of 48 atoms whose images lie 10.8 Å apart. There, at one mean-value k-point, away from Γ, VASP relaxed 20 defect structures with PBEsol, and then, with r²SCAN, the best at each charge that the defect held. A relaxation stops, often at its first step in the second functional, once it is predicted to gain under 4 meV more in the first or 8 meV in the second, and that gain is counted. One that runs out of steps may have up to 50 meV left. The size correction (after Kumagai and Oba) uses a static permittivity of 8.4 to 8.6 by axis.", "The remaining notes are on the crystal's structure and ground state.", "r²SCAN puts Cu's and Ag's filled d levels too high, so such a compound's gap is typically 0.6 to 1.1 eV too narrow, and can close."], "caution": "Some of these results are doubtful; see the notes after them.", "values": {"host_band_gap_eV": 2.21, "stable_charges": [2, 0], "further_charges_may_be_stable": true, "transition_levels": [{"charges": "+2/0", "above_valence_band_eV": 1.73, "below_conduction_band_eV": 0.48}], "formation_energy_with_fermi_level_at_valence_band_top_eV": {"+2": -0.25, "0": 3.22, "-1": 6.02, "-2": 8.36}, "formation_energy_with_fermi_level_in_mid_gap_eV": 1.96, "growth_for_these_energies": {"favours_the_defect": "most", "chemical_potentials_from_elements_at_0_K_eV": {"Ho": -4.12, "Cu": 0.0}, "in_equilibrium_with": ["the phases into which the crystal would decompose, in its place", "elemental Cu", "solid CuGaSe₂ from the Materials Project", "solid GaSe from the Materials Project", "solid Ho₂Se₃ from the Materials Project"]}}, "structure": {"cell": {"a": 5.779, "c": 11.509}, "sites": [["Cu", "2a", 0, 0, 0], ["Mg", "4d", 0, 0.5, 0.25], ["Ga", "2b", 0, 0, 0.5], ["Se", "8i", 0.2481, 0.2481, 0.3837]], "relaxed_in": "r²SCAN", "starting_structure": "a calculated one, made by putting other elements into a structure from the Materials Project or the Crystallography Open Database and relaxing it with the learned potential PET-OMat"}, "ground_state": {"method": "r²SCAN", "program": "our DFT code", "energy_above_hull_meV_per_atom": 30, "magnetic_order": "none"}, "notes_on_the_results": {"notes": ["Aligned by the mean electrostatic potential, HSE06's valence-band top lies 0.66 eV below r²SCAN's, and its conduction-band bottom 0.13 eV above r²SCAN's, whose gap is 1.43 eV with the supercell's settings. Unless it is said below, a deep level stays put while those edges move, so its depth changes by that edge's shift.", "The level (+2/0) takes more than one electron at once, but there the charge +1 lies 0.03 eV higher with its electron self-trapped (and its self-interaction taken out), so near that a negative U isn't shown.", "At a charge of +2, it has 4 Se at 2.71 Å, where Cu had 4 Se at 2.46 Å. At a charge of 0, it has 4 Se at 2.62 to 2.87 Å and 1 Ga at 2.95 Å, where Cu had 4 Se at 2.46 Å, and lies 0.6 Å off the site, and one Ga atom has moved 0.8 Å towards the defect's site.", "At a charge of −2 it or the atoms near it can rearrange, but the best such structure that was found misses being stable by 0.72 eV where it comes nearest: it has 4 Se at 2.62 to 2.77 Å and 1 Ga at 2.92 Å, where Cu had 4 Se at 2.46 Å, and lies 0.7 Å off the site, and 2 Ga atoms have moved 0.7 to 0.8 Å off their sites.", "These energies put the crystal 30 meV per atom above its competing phases of other formulas, so it is taken as level with them, which narrows the chemical potentials' range or fixes them.", "The following capture's numbers are only for information, and aren't settled, since one of its two states is never stable. At a charge of +1 the defect can capture a hole from the valence-band top, which frees 1.76 eV. The atoms then move, by 3.9 amu^½ Å in mass-weighted distance, and give 0.41 eV to phonons, so the emission peaks at 1.36 eV. Of that relaxation, 0.10 eV is the correction for the cell's size, mostly for the ions' polarisation beyond it. The motion and its forces are only those within the cell. By the forces that set off that motion, the phonons' mean energy is 25 meV, and so the Huang–Rhys factor is 16. That makes the band 0.24 eV wide at half its height in the cold, and 0.35 eV at 300 K. The two states' parabolas cross 1.1 eV up, which is the classical barrier to capture without light. Any error in HSE06's gap passes into these energies. This capture is at the level (+2/+1), 1.76 eV above the valence-band top and 0.45 eV below the conduction-band bottom. That isn't among the levels above, since the state at a charge of +1 misses being stable by 0.03 eV where it comes nearest. In that state the electron traps itself. 35% of its orbital is on one Ho, with 25% in all on two Ga nearby. The Ho's 4 bonds to Se, of 2.71 Å, change by between −0.06 and +0.03 Å.", "At a charge of −2 at least one starting structure didn't settle, or rearranged the whole cell, and is left out. The 4f electrons of Ho are held in the core, so any band edge, level or trapping that they would bring is left out.", "With the Fermi level at the valence-band top, the formation energy is 1.51 eV at a charge of +1. By these runs that charge is never stable.", "With the Fermi level less than 0.12 eV above the valence-band top its energy is below zero, so it would form until it had pushed the Fermi level back.", "At a charge of −1, where it isn't stable, the last carriers may be the band's own, which only so small a cell holds near the defect. Only the nearest neighbours are listed, so longer bonds may be left out."]}, "run_times": {"this_property": ["Our DFT code, r²SCAN single point (8 atoms, 75 k-points): 12 s on 4 vCPUs (Intel Xeon Platinum 8488C).", "Our DFT code, HSE06 single point with band energies (8 atoms, 75 k-points, bands at 2 k-points): 62 s on 16 vCPUs (AMD EPYC).", "Our DFT code, r²SCAN single point with band energies (8 atoms, 5×5×5 k-mesh, bands at 4 k-points): 7 s on 4 vCPUs (Intel Xeon 6975P-C).", "Our DFT code, r²SCAN DFPT Γ-point phonons, permittivity and Born charges with their ground state (8 atoms, 147 k-points, further k-points of its own for the field's response): 2.2 min on 4 vCPUs (Intel Xeon 6975P-C).", "pydefect, finite-size charge corrections, 22 runs: 2 to 4 s each on 4 vCPUs (AMD EPYC), summing to 48 s.", "Its runs, timed or not, include those on the perfect crystal, and any on an element, but not those behind its hull of competing phases."]}}